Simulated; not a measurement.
{"material": "amorphous SiO₂/largely crystalline HfO₂ with an oxide layer of Li, at 10.9×10¹⁴ cations/cm²", "family": "thinner and thicker dipole layers between amorphous silica and largely crystalline hafnia", "design": {"dopant": "Li", "codopant": null, "share": 50, "cations": 12}, "added_cations_1e14_per_cm2": {"Li": 10.88}, "method": "Learned potentials made this structure. NEP89 quenched the two films, and PET-MAD relaxed them, and then, with every mass set to 25 u, melted the middle of the stack at 5000 K, held it at 3200 K for 4.5 ps, cooled it to 1400 K in 9 ps and then to 100 K, and relaxed it. r²SCAN at 500 eV (PAW, Γ point, dipole correction) then relaxed it for up to 12 steps, towards 0.12 eV/Å. Atoms tagged 0 stayed where the potentials put them, and those tagged 2 moved as one body. The undoped stacks' and crystalline oxides' values were calculated beforehand in the DFT code, with the same PAW files. A threshold shift is the vacuum step of a blank, which is the same stack with a layer of HfO₂, less this stack's. The blank's layer has as many cations as this one. What HSE06 adds to the blank is taken from a blank with eight. No cell was tested for whether bonds still join the silica to the hafnia.", "check_against_measurements": "At this dose the method failed its check. With La, Al and Y, mean shifts from the blank were 0.37 V off, where predicting no shift gives 0.29, though the three came out in the measured order. From the stack with no layer, which wasn't the check's zero, they were 0.20 V off. The measured values were interpolated or scaled from other doses, and the other elements and quantities are unchecked at this one. No measured shift was compared for Li.", "limits": "There is no silicon channel, gate metal or fixed charge, and the layer was put at the interface by hand. The potentials have no explicit long-range electrostatics. PET-MAD's energies favour large dipoles more than r²SCAN's do, so it probably exaggerates differences between layers. The slab's free faces can set its gap. The melt's height is fixed by an assumed volume for each oxide, which the added thickness mostly repeats.", "note": "This is one small glass. Its step scatters from glass to glass by 0.6 to 1.2 V, depending on the layer, so only the mean of many is a prediction. A state's shares are as the DFT code divides it among the atoms, and another division would give other shares.", "zero_of_the_shifts": "The blank only adds HfO₂ to HfO₂, which should shift nothing, yet its vacuum step lies 0.41 ± 0.05 V from that of the stack with no layer, for an unknown cause. So the zero of these shifts is unsure by about that much, and those from the blank were mostly more negative than the measured ones.", "threshold_shift_of_all_cells_V": {"mean": -1.073, "standard_error": 0.085, "cells": 125, "mean_from_the_stack_with_no_layer": -0.671}, "r2SCAN": {"vacuum_step_hafnia_less_silica_eV": -0.561, "slab_gap_eV": 4.312, "highest_filled_state_shares": {"Si": 0.0, "O": 0.93, "Hf": 0.05, "Li": 0.03}, "lowest_empty_state_shares": {"Si": 0.0, "O": 0.39, "Hf": 0.61, "Li": 0.0}, "threshold_shift_V": -1.667, "largest_force_left_eV_per_angstrom": 0.653, "dopants": {"Li": {"effective_coordination_number": 2.9, "oxygen_bond_angstrom": 1.91, "share_of_its_oxygens_on_Si": 0.67, "share_of_its_oxygens_on_Hf": 0.56}}, "Si_O_Si_bridges": 41, "oxygens_on_one_Si": 14, "O_O_bonds": 0}, "structure_from_the_learned_potentials": {"cell_angstrom": [10.5, 10.5, 28.0], "elements": "Si O O O O O O Si O Si O O Si O Si Si O O O O O O O Si O Si Si Si O Si O O Si O Si O O O Si Si O O O O O O Si Si O O O O O O Si Si O O O O O Si Si O O O O Si O Si O Si O Hf Hf O Hf Hf Hf O O Hf Hf O O Hf Hf O Hf O O O O O O O Hf O Hf Hf O O O Hf O O O O O O Hf O O Hf O O O Hf O O O Hf O O O Hf O Hf O O O O O O O Hf Hf O Hf Hf O O O O Li O Li O Li O Li Li Li O Li Li Li Li Li O Li O", "tags": "000101010101000101100110101010011100000101101001111000110010110010111110122221212221221211212122211112212211221111111222222112211121212112212111111111111111111111", "positions_angstrom": [[4.192, 7.309, 6.329], [10.113, 2.678, 7.005], [5.676, 0.878, 5.207], [10.35, 6.462, 16.869], [7.445, 2.252, 6.713], [6.275, 8.174, 13.439], [2.158, 2.069, 6.484], [5.214, 9.414, 13.884], [2.629, 6.923, 6.102], [2.143, 2.366, 14.609], [1.363, 6.406, 8.43], [2.328, 5.236, 10.642], [7.486, 5.762, 8.664], [6.693, 7.176, 8.551], [5.198, 10.013, 6.026], [7.91, 0.368, 9.724], [8.448, 8.192, 6.463], [7.734, 5.31, 10.208], [6.126, 0.25, 14.222], [10.499, 6.681, 6.062], [5.989, 3.708, 5.339], [4.456, 4.844, 12.237], [1.399, 7.739, 10.731], [3.377, 1.341, 7.279], [8.833, 0.019, 11.031], [1.363, 6.176, 6.802], [1.241, 1.096, 12.16], [5.959, 2.256, 6.09], [7.564, 1.714, 12.512], [1.162, 3.162, 7.165], [6.44, 9.789, 7.048], [8.349, 6.944, 12.272], [1.216, 6.338, 10.073], [10.252, 1.894, 12.295], [8.837, 1.728, 7.31], [5.156, 6.067, 5.97], [8.263, 9.516, 8.866], [6.666, 4.734, 7.71], [5.213, 7.354, 9.167], [7.613, 7.265, 13.754], [4.788, 8.552, 5.423], [7.481, 2.629, 14.866], [4.796, 5.842, 9.799], [4.737, 2.256, 7.19], [6.396, 0.745, 9.968], [1.644, 3.34, 8.721], [6.424, 5.077, 6.116], [6.573, 1.757, 13.825], [1.196, 10.191, 11.531], [2.74, 3.447, 13.55], [3.968, 3.296, 10.011], [8.926, 6.031, 7.98], [8.643, 1.626, 8.918], [3.774, 10.405, 6.696], [4.306, 3.88, 13.602], [8.832, 5.606, 11.436], [4.245, 7.67, 7.927], [7.83, 5.786, 5.615], [5.085, 8.399, 10.315], [1.404, 4.589, 6.479], [8.504, 8.089, 14.821], [8.932, 0.879, 12.394], [8.938, 6.659, 6.47], [8.978, 0.225, 6.698], [1.899, 1.052, 13.655], [2.813, 1.052, 8.777], [10.278, 5.658, 10.613], [2.579, 2.431, 9.691], [1.902, 2.201, 11.117], [3.896, 4.851, 10.695], [9.002, 4.376, 12.446], [8.029, 9.513, 7.255], [4.306, 4.553, 18.974], [9.538, 1.494, 22.366], [4.291, 9.327, 21.265], [0.792, 7.888, 22.79], [6.039, 1.492, 22.366], [0.718, 3.132, 17.189], [9.538, 6.743, 22.365], [0.822, 1.474, 18.246], [2.54, 8.21, 20.972], [7.788, 9.33, 21.268], [2.54, 6.74, 22.362], [6.11, 9.533, 17.226], [0.786, 5.447, 22.732], [0.79, 4.077, 21.263], [9.577, 5.603, 18.589], [7.784, 5.45, 22.738], [2.528, 0.367, 18.69], [0.788, 9.566, 19.123], [7.79, 2.642, 22.792], [7.273, 5.902, 14.525], [6.04, 2.962, 20.977], [0.742, 9.02, 15.52], [7.791, 7.891, 22.793], [4.289, 7.888, 22.791], [7.788, 4.08, 21.266], [3.091, 2.002, 15.85], [9.472, 9.73, 15.462], [6.021, 0.426, 18.602], [7.729, 9.656, 19.233], [2.54, 2.96, 20.971], [4.287, 2.639, 22.791], [4.394, 8.501, 17.154], [7.785, 0.201, 22.741], [9.528, 0.241, 20.781], [6.256, 4.203, 17.108], [4.61, 4.378, 15.085], [0.792, 2.638, 22.79], [2.535, 0.236, 20.78], [2.391, 5.549, 18.68], [7.917, 6.659, 18.193], [2.46, 4.164, 17.167], [4.382, 3.17, 17.078], [2.596, 9.668, 17.137], [2.754, 7.14, 17.538], [7.801, 1.584, 18.693], [0.79, 9.326, 21.264], [9.538, 8.215, 20.977], [6.035, 0.24, 20.781], [0.786, 0.198, 22.734], [4.289, 4.077, 21.264], [2.536, 5.486, 20.779], [5.892, 1.733, 16.95], [5.38, 6.79, 17.341], [6.04, 6.74, 22.366], [6.034, 5.489, 20.779], [6.285, 5.527, 18.64], [9.142, 1.01, 16.6], [0.746, 6.79, 19.133], [4.29, 0.197, 22.736], [9.391, 3.935, 17.119], [6.04, 8.213, 20.977], [4.291, 9.57, 19.103], [9.527, 5.49, 20.78], [7.728, 2.661, 16.982], [9.404, 0.198, 18.603], [9.539, 2.964, 20.977], [2.54, 1.491, 22.364], [0.888, 8.113, 17.48], [4.289, 5.446, 22.735], [4.007, 1.724, 18.549], [7.857, 4.314, 19.203], [0.752, 4.218, 19.052], [2.443, 9.816, 15.187], [9.234, 10.489, 13.648], [7.576, 8.422, 17.845], [4.328, 8.934, 15.155], [0.042, 3.671, 11.365], [0.695, 2.88, 15.136], [5.817, 5.642, 15.731], [8.693, 6.536, 15.993], [0.018, 8.991, 10.915], [9.428, 9.048, 17.415], [5.096, 7.789, 11.99], [2.603, 8.975, 11.511], [5.217, 10.1, 10.907], [7.552, 4.297, 13.74], [5.689, 2.347, 9.377], [4.306, 9.543, 12.576], [9.778, 3.212, 13.881], [5.299, 2.613, 13.289]]}, "structure_after_r2SCAN": {"cell_angstrom": [10.5, 10.5, 28.0], "elements": "Si O O O O O O Si O Si O O Si O Si Si O O O O O O O Si O Si Si Si O Si O O Si O Si O O O Si Si O O O O O O Si Si O O O O O O Si Si O O O O O Si Si O O O O Si O Si O Si O Hf Hf O Hf Hf Hf O O Hf Hf O O Hf Hf O Hf O O O O O O O Hf O Hf Hf O O O Hf O O O O O O Hf O O Hf O O O Hf O O O Hf O O O Hf O Hf O O O O O O O Hf Hf O Hf Hf O O O O Li O Li O Li O Li Li Li O Li Li Li Li Li O Li O", "tags": "000101010101000101100110101010011100000101101001111000110010110010111110122221212221221211212122211112212211221111111222222112211121212112212111111111111111111111", "positions_angstrom": [[4.192, 7.309, 6.329], [10.113, 2.678, 7.005], [5.676, 0.878, 5.207], [10.104, 6.96, 16.563], [7.445, 2.252, 6.713], [6.037, 8.52, 13.167], [2.158, 2.069, 6.484], [5.054, 9.832, 13.584], [2.629, 6.923, 6.102], [1.916, 2.697, 14.428], [1.363, 6.406, 8.43], [2.247, 5.31, 10.622], [7.486, 5.762, 8.664], [6.693, 7.176, 8.551], [5.198, 10.013, 6.026], [7.825, 0.388, 9.678], [8.448, 8.192, 6.463], [7.718, 5.301, 10.197], [6.082, 0.593, 13.894], [10.499, 6.681, 6.062], [5.989, 3.708, 5.339], [4.368, 5.11, 12.132], [1.443, 7.886, 10.643], [3.377, 1.341, 7.279], [8.54, 0.164, 11.14], [1.363, 6.176, 6.802], [1.038, 1.237, 12.037], [5.959, 2.256, 6.09], [7.371, 2.251, 12.208], [1.162, 3.162, 7.165], [6.44, 9.789, 7.048], [8.168, 7.214, 12.032], [1.185, 6.458, 10.057], [10.174, 2.198, 11.768], [8.837, 1.728, 7.31], [5.156, 6.067, 5.97], [8.263, 9.516, 8.866], [6.666, 4.734, 7.71], [5.213, 7.354, 9.167], [7.43, 7.701, 13.451], [4.788, 8.552, 5.423], [7.284, 3.043, 14.684], [4.755, 5.837, 9.671], [4.737, 2.256, 7.19], [6.296, 0.778, 9.757], [1.644, 3.34, 8.721], [6.424, 5.077, 6.116], [6.438, 2.164, 13.591], [0.839, 10.247, 11.67], [2.511, 3.759, 13.338], [3.946, 3.38, 9.981], [8.926, 6.031, 7.98], [8.643, 1.626, 8.918], [3.774, 10.405, 6.696], [4.095, 4.164, 13.456], [8.755, 5.783, 11.413], [4.245, 7.67, 7.927], [7.83, 5.786, 5.615], [5.077, 8.394, 10.312], [1.404, 4.589, 6.479], [8.377, 8.697, 14.304], [8.762, 1.409, 12.159], [8.938, 6.659, 6.47], [8.978, 0.225, 6.698], [1.602, 1.338, 13.576], [2.813, 1.052, 8.777], [10.227, 5.904, 10.648], [2.602, 2.444, 9.671], [2.096, 2.06, 11.114], [3.82, 4.942, 10.602], [8.965, 4.713, 12.575], [8.029, 9.513, 7.255], [4.065, 5.01, 18.683], [9.298, 1.937, 22.066], [4.05, 9.77, 20.965], [0.551, 8.331, 22.49], [5.798, 1.935, 22.067], [0.468, 3.566, 16.976], [9.298, 7.186, 22.065], [0.606, 1.939, 18.069], [2.3, 8.654, 20.673], [7.547, 9.773, 20.968], [2.299, 7.183, 22.062], [5.875, 10.005, 16.921], [0.545, 5.891, 22.432], [0.549, 4.52, 20.964], [9.346, 6.086, 18.276], [7.544, 5.893, 22.439], [2.301, 0.813, 18.401], [0.551, 10.0, 18.816], [7.55, 3.085, 22.492], [7.146, 6.446, 14.408], [5.799, 3.406, 20.677], [0.494, 9.518, 15.223], [7.55, 8.335, 22.493], [4.048, 8.332, 22.491], [7.547, 4.523, 20.966], [2.913, 2.391, 15.64], [9.249, 10.252, 15.196], [5.785, 0.865, 18.332], [7.491, 10.094, 18.936], [2.299, 3.403, 20.672], [4.046, 3.082, 22.491], [4.157, 8.976, 16.852], [7.544, 0.644, 22.441], [9.287, 0.684, 20.481], [6.013, 4.711, 16.831], [4.361, 4.762, 14.903], [0.551, 3.082, 22.49], [2.294, 0.679, 20.48], [2.156, 6.008, 18.38], [7.68, 7.148, 17.98], [2.206, 4.593, 16.902], [4.151, 3.629, 16.844], [2.364, 10.13, 16.826], [2.511, 7.59, 17.22], [7.572, 2.026, 18.523], [0.549, 9.77, 20.964], [9.297, 8.658, 20.677], [5.794, 0.683, 20.481], [0.545, 0.641, 22.434], [4.048, 4.521, 20.964], [2.295, 5.929, 20.479], [5.696, 2.231, 16.762], [5.134, 7.266, 17.075], [5.799, 7.184, 22.066], [5.793, 5.932, 20.479], [6.04, 6.019, 18.357], [8.973, 1.577, 16.425], [0.51, 7.257, 18.822], [4.049, 0.641, 22.436], [9.186, 4.438, 16.808], [5.8, 8.656, 20.677], [4.056, 9.99, 18.802], [9.286, 5.933, 20.48], [7.49, 3.211, 16.923], [9.173, 0.656, 18.336], [9.298, 3.408, 20.677], [2.299, 1.934, 22.064], [0.668, 8.588, 17.178], [4.048, 5.89, 22.435], [3.779, 2.154, 18.308], [7.609, 4.709, 18.842], [0.503, 4.694, 18.774], [2.213, 10.26, 14.856], [9.088, 11.585, 13.69], [7.33, 8.898, 17.56], [4.14, 9.396, 14.854], [0.21, 4.174, 12.023], [0.49, 3.237, 14.954], [5.589, 6.093, 15.476], [8.518, 7.11, 15.66], [-0.116, 8.918, 11.005], [9.168, 9.532, 17.09], [4.686, 7.956, 11.967], [2.412, 9.29, 11.396], [5.083, 10.17, 10.635], [7.624, 4.783, 13.859], [5.742, 2.508, 9.469], [4.106, 9.932, 12.299], [9.204, 2.823, 14.348], [5.028, 2.859, 13.199]]}, "run_times": ["melt and quench of 2 cells with the learned potential PET-MAD, 64 runs (162 atoms): 2,382 to 5,534 s each on 4 vCPUs (AMD EPYC, Intel Xeon).", "r²SCAN relaxation, 125 runs (162 atoms): 84 to 815 s each on 16 vCPUs (AMD EPYC, Intel Xeon).", "HSE06 single point, 4 runs (162 atoms): 413 to 590 s each on 16 vCPUs (AMD EPYC)."]}